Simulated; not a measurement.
{"formula": "Ba3LaIn4", "space_group": "P4/mmm", "property": "Bader charges", "method": {"name": "r²SCAN, with Bader's analysis of the density", "program": "our DFT code", "known_error": "In our tests on over 100 crystals, our DFT code's and VASP's mean charges of an element differed by 0.01 e in the median, and by about 0.3 e at most, in perchlorates, where our DFT code's match a calculation with all the electrons."}, "notes": ["A Bader charge is not an oxidation state: in a salt it's usually smaller, and in an alloy it also counts how the atoms share the space.", "Our own script averages the atoms' charges, and gives any maximum of the density on a bond between two like atoms of a non-metal or metalloid to those atoms.", "Electrons between the atoms, as in an electride, count as an atom's unless the density has a maximum there."], "caution": "The crystal's structure or ground state is in some doubt; see the notes after the results.", "structure": {"cell": {"a": 4.185, "c": 16.814}, "sites": [["Ba", "1a", 0, 0, 0], ["Ba", "2g", 0, 0, 0.2609], ["La", "1b", 0, 0, 0.5], ["In", "2h", 0.5, 0.5, 0.128], ["In", "2h", 0.5, 0.5, 0.3977]], "relaxed_in": "r²SCAN", "starting_structure": "a calculated one from the Alexandria database"}, "values": {"mean_charges_e": {"Ba": 1.12, "La": 1.22, "In": -1.15}, "mean_basin_volumes_Å3": {"Ba": 31.2, "La": 27.2, "In": 43.4}}, "ground_state": {"method": "r²SCAN", "program": "our DFT code", "energy_above_hull_meV_per_atom": 50, "magnetic_order": "antiferromagnetic"}, "notes_on_the_results": {"notes": ["The remaining notes are on the crystal's structure and ground state.", "Only some starts reach its moments, and DFT often gives such a metal moments that the real one lacks, so this one's may not be real."]}, "run_times": {"this_property": ["Our DFT code, r²SCAN single point with Bader charges, 2 runs (16 atoms, 144 k-points, spin-polarised): 74 s to 1.7 min each on 16 vCPUs (AMD EPYC)."]}}